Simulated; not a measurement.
{"series": "Ir(C2H4)F5*, on the clean faces of conductors", "what_changes": "the face", "about": "These values are gathered from the members' own records, and the series may have further members that aren't given here. A pair of members is compared in the methods that have both. The methods disagree on it if two put it in opposite orders, each by more than any stated margin, and it's otherwise too close to tell if one is within that margin. Signs are counted likewise. A percentage is null where the mean size is within the margin. Agreement between methods doesn't show that they're right.", "quantities": [{"quantity": "the energy of Ir(solid) + 2 CH4(g) + 5 HF(g) → Ir(C2H4)F5* + 4.5 H2(g), in eV", "methods_and_checks": ["Plane-wave PAW DFT. rev-vdW-DF2 made the structures and vibrations, from starts that learned potentials proposed, and r²SCAN+rVV10, optB88-vdW and RPBE are single points on those structures. optB88-vdW is close kin to rev-vdW-DF2, so their agreement shows little, and RPBE has no dispersion, so it binds large fragments too weakly. A star marks what is adsorbed. Each fragment is alone in its cell on a clean face, where a film that grows is crowded and rough. Energies are electronic, with no zero-point energy unless they say so. Against 9 binding energies of H, O and small molecules on Ru, Rh and Ir, derived from measurements, the mean absolute error was 0.33 eV (29% of the mean size) in rev-vdW-DF2, 0.49 (43%) in r²SCAN+rVV10, 0.33 (29%) in optB88-vdW and 0.29 (25%) in RPBE. In rev-vdW-DF2, all of them were too strong. RPBE's error is mostly that of NH₃ and two alkanes, which it binds too weakly or not at all. In rev-vdW-DF2, 7 differences between them of over 0.2 eV (0.61 on average) were 25% off, and 100% had the right sign. So rev-vdW-DF2 missed our pass mark (0.2 eV and 25%, with differences under 50% off and 85% right in sign). Trends between faces are barely tested. No measured case had a halogen, a precursor or a large ligand, or was on Mo or a compound. In all 26 whole reactions that were checked against tabulated enthalpies (of metal halides, carbonyls and RuO₄), all four methods put the way from the gaseous precursor to the film too far uphill, by a mean 1.6 to 1.9 eV a molecule (47% to 57% of the mean size). Their spread doesn't show this error, and how it's shared among the steps is unknown."], "members": [{"member": "Ir(111)", "rev-vdW-DF2": 3.91, "r²SCAN+rVV10": 3.38, "optB88-vdW": 3.34, "RPBE": 5.47}, {"member": "IrAl(110)", "note": "In DFT 1 of its 5 starts didn't stay whole, and the lowest of those became Ir(C2H4)F4* + F*, so this minimum may be a high and short-lived one, whose energy is no guide to how strongly the face binds it.", "rev-vdW-DF2": 2.53, "r²SCAN+rVV10": 2.31, "optB88-vdW": 1.8, "RPBE": 4.18}], "agreement": {"margin": 0.05, "all methods but RPBE": {"on_each_member's_sign": {"agree": 2, "disagree": 0}, "on_each_pair's_order": {"agree": 1, "disagree": 0}}, "all methods": {"on_each_member's_sign": {"agree": 2, "disagree": 0}, "on_each_pair's_order": {"agree": 1, "disagree": 0}}, "r²SCAN+rVV10 against rev-vdW-DF2": {"on_each_member's_sign": {"agree": 2, "disagree": 0}, "on_each_pair's_order": {"agree": 1, "disagree": 0}, "mean_difference": -0.375, "mean_absolute_difference_as_percent_of_the_mean_size": 11.6, "mean_absolute_difference_in_changes_between_members_as_percent_of_their_mean_size": 22.5}, "optB88-vdW against rev-vdW-DF2": {"on_each_member's_sign": {"agree": 2, "disagree": 0}, "on_each_pair's_order": {"agree": 1, "disagree": 0}, "mean_difference": -0.65, "mean_absolute_difference_as_percent_of_the_mean_size": 20.2, "mean_absolute_difference_in_changes_between_members_as_percent_of_their_mean_size": 11.6}, "RPBE against rev-vdW-DF2": {"on_each_member's_sign": {"agree": 2, "disagree": 0}, "on_each_pair's_order": {"agree": 1, "disagree": 0}, "mean_difference": 1.6, "mean_absolute_difference_as_percent_of_the_mean_size": 49.8, "mean_absolute_difference_in_changes_between_members_as_percent_of_their_mean_size": 6.5}}}]}